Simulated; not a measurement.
{"formula": "Ca3PbBr6Cl2", "space_group": "C2/m", "property": "electric field gradients and quadrupole couplings", "method": {"name": "r²SCAN+rVV10", "program": "dft", "known_error": "In our tests on 74 crystals, 83 quadrupole couplings of various elements lay typically 10% from the measured ones, and within 25% four times in five, though small ones can be far off."}, "notes": ["The gradients are for atoms at rest. Vzz is the tensor's principal value of largest size. A coupling is the size of eQVzz/h, for the isotope's tabulated quadrupole moment Q (Stone, IAEA, INDC(NDS)-0833, 2021). A site's number counts its element's sites in the structure's order.", "Spin–orbit coupling is left out, which can move the gradients at and beside Pb. In our tests it moved some heavy elements' by next to nothing, and Bi's in Bi₂Se₃ by over half.", "We haven't compared a gradient at Pb with measurement, so the known error doesn't cover it.", "The remaining notes are on the crystal's structure and ground state.", "Without spin–orbit coupling, the gap in r²SCAN+rVV10 of a halide of Tl or Pb is typically about 10% too narrow.", "With spin–orbit coupling a gap in r²SCAN+rVV10 is usually too narrow, so it needn't be nearer the real one than the gap without."], "structure": {"cell": {"a": 14.405, "b": 8.402, "c": 6.266, "beta": 94.19}, "sites": [["Ca", "2a", 0, 0, 0], ["Ca", "4f", 0.25, 0.25, 0.5], ["Pb", "2d", 0, 0.5, 0.5], ["Br", "4i", 0.3337, 0, 0.7578], ["Br", "8j", 0.0946, 0.2426, 0.7676], ["Cl", "4i", 0.1638, 0, 0.2704]], "relaxed_in": "r²SCAN+rVV10", "starting_structure": "a calculated one from the Alexandria database"}, "values": {"sites": {"Ca1": {"Vzz_1e21_V_per_m2": -0.8, "asymmetry": 0.14, "isotope": "43Ca", "quadrupole_coupling_size_MHz": 0.786, "highest_NQR_line_MHz": 0.168}, "Ca2": {"Vzz_1e21_V_per_m2": -1.01, "asymmetry": 0.44, "isotope": "43Ca", "quadrupole_coupling_size_MHz": 0.996, "highest_NQR_line_MHz": 0.209}, "Pb": {"Vzz_1e21_V_per_m2": 4.13, "asymmetry": 0.69}, "Br1": {"Vzz_1e21_V_per_m2": 6.17, "asymmetry": 0.63, "isotope": "79Br", "quadrupole_coupling_size_MHz": 46.1, "highest_NQR_line_MHz": 24.5}, "Br2": {"Vzz_1e21_V_per_m2": -13.4, "asymmetry": 0.68, "isotope": "79Br", "quadrupole_coupling_size_MHz": 100, "highest_NQR_line_MHz": 54.0}, "Cl": {"Vzz_1e21_V_per_m2": -5.34, "asymmetry": 0.49, "Vzz_axis": "at 82° to its shortest bond (to Ca)", "isotope": "35Cl", "quadrupole_coupling_size_MHz": 10.5, "highest_NQR_line_MHz": 5.48}}}, "ground_state": {"method": "r²SCAN+rVV10", "program": "dft", "energy_above_hull_meV_per_atom": 36, "magnetic_order": "none"}, "notes_on_the_results": {"notes": ["By Löwdin's projections, Cl's p orbital along the axis of Vzz holds 1.91 electrons, and the two across it 1.83 each on average. These counts move charge from anions to cations, so they compare only between sites with like neighbours, and to about 0.03 electron. In our tests an imbalance of under 0.2 electron followed the gradient poorly."]}, "run_times": {"this_property": ["r²SCAN+rVV10 single point with electric field gradients (12 atoms, 120 k-points): 11 s on 16 vCPUs (Intel Xeon).", "r²SCAN+rVV10 single point (12 atoms, 120 k-points): 16 s on 16 vCPUs (Intel Xeon).", "Together these used 7.2 vCPU-minutes."]}}